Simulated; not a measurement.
{"capacitor": "A film of polar (Pca2₁) Hf₀.₅Zr₀.₅O₂ (001), 8 cation planes thick, at the polar bulk's lattice, between W(110) electrodes, with 1/2 F added for each outermost cation at the top face", "model": "It's a periodic stack at 0 K, which starts as one domain with abrupt, coherent interfaces, though the search may move their outermost anions. One slab of the electrode joins the film's top to the next image's bottom, which shorts the capacitor. The cell's area is 79.2 Å², each plane has 6 of the film's cations, and the electrodes are strained onto it. The alloy is one ordered arrangement, with the same composition in every layer, so its gap can differ from a random alloy's. Unless a change is named, the film starts stoichiometric, with each face ending in half of a plane of O, one for each outermost cation. Polarisation is counted from the cubic fluorite's, with every O kept between its two planes of cations.", "method": "Plane-wave PAW DFT in VASP 6.6.1 at 520 eV, with 2 irreducible k-points, Gaussian smearing of 0.15 eV and no spin. For each face the learned potential PET-MAD proposed structures, from a basin-hopping search of the registry and the outermost atoms' places, at one orientation of the electrode. Where it found several low ones, they were ranked by three DFT steps each, in a film of 6 cation planes whose middle was held as in the bulk. The whole stack's atoms and its third cell vector were then relaxed in r²SCAN+rVV10, with PET-MAD proposing the steps. Every other method is a single point on that structure. A barrier is the distance from the Fermi level to the film's band edge, extrapolated to its outermost cations along the straight line of the electrostatic potential at its middle's atoms, whose slope is the field. In a polar (001) fluorite that line is fitted with a tail from each face, which falls to 31% a plane, so its field is the one that the middle would have without the faces' distortions. r²SCAN+rVV10's edges are those of a crystal that repeats the film's middle, on a Γ-centred mesh and without spin–orbit coupling. Each other method's edges are those, moved by its difference from r²SCAN+rVV10 in the bulk. r²SCAN+rVV10, PBEsol, LDA and RPBE, whose gaps are too small, are each self-consistent in the whole stack, as is TASK, whose gap is wider. The values with HSE06's edges keep r²SCAN+rVV10's potential and Fermi level in the stack. The polarisation is the Berry phase of the crystal that repeats the middle, and the displacement field adds the electrons' response to the film's field, by PBEsol's optical permittivity. A layer's offset is null where it lacks a fifth or more of the bulk's anions. A contact is a pair within 1.2 times the sum of its covalent radii, and isn't a bond where anions lie between two metals.", "known_errors": "These ideal interfaces miss our marks against measured ones, which are rough, oxidised and full of defects. Our 52 barriers with HSE06's edges are a mean of 0.6 eV (28%) off, counting three that we couldn't calculate as wholly wrong, and their changes between electrodes 0.47 eV (94%), with 71% of signs right. In GaN the Fermi level always came out too near the valence band, by up to 1.2 eV. In our own tests, HSE06 in the whole stack differed from its edges alone by a mean of 0.15 eV, and by up to 0.7 (25%). An electrode twice as thick moved two stacks' barriers by up to 0.07 eV (3%), and Quantum ESPRESSO matched VASP's PBEsol barriers to a mean of 0.01 eV (under 1%). The barriers' changes on switching also miss our mark. Eight are a mean of 0.7 eV (130%) from measured ones, which is worse than guessing no change. SrRuO₃'s screening length on BaTiO₃ is 2.1 and 3.4 times two measured ones. An electrode twice as thick moved two stacks' changes by 0.05 eV (14 and 10%). The four built-in voltages that we checked against measurements were a mean of 1.3 V (about 190%) off, and two had the wrong sign. These energies have no measured values to be checked against. Faces of nearly the same energy can have very different barriers, and the search can miss a lower one. Between HfO₂, Hf₀.₅Zr₀.₅O₂ and ZrO₂ on one electrode, beyond the usual shift between those films, 30% of the barriers differed by over 0.25 eV (14% of their mean), and the worst by 2.5 eV, which can reverse the change on switching. So such a difference may come from the face that was found, and not from the film or electrode.", "numerical_checks": {"polarised_upwards": "The relaxation took 12 DFT points, and left a largest force of 0.025 eV/Å. With the faces' tails fitted, r²SCAN+rVV10's voltage across the film, as the top's barrier less the bottom's, is 0.56 V, where a plain line gives 0.26. A single point with spin ended with no moment over 0.05 µB. A finer k-mesh moves PBEsol's barriers by up to 0.019 eV (0.5% of its gap), and the voltage across the film from 0.525 to 0.516 V (by 2%).", "polarised_downwards": "The relaxation took 7 DFT points, and left a largest force of 0.028 eV/Å. With the faces' tails fitted, r²SCAN+rVV10's voltage across the film, as the top's barrier less the bottom's, is -0.63 V, where a plain line gives -0.43. A single point with spin ended with no moment over 0.05 µB. A finer k-mesh moves PBEsol's barriers by up to 0.016 eV (0.4% of its gap), and the voltage across the film from -0.609 to -0.613 V (by 1%)."}, "the_film's_bulk": {"lattice": "stress-free", "atoms_in_its_cell": 12, "that_cell's_r²SCAN+rVV10_edges_A": [5.245, 5.035, 5.057], "angles_deg": [90.0, 90.0, 90.0], "gaps_eV": {"r²SCAN+rVV10": 4.59, "PBEsol": 4.03, "LDA": 3.97, "RPBE": 4.14, "TASK": 5.33, "HSE06": 5.75}, "the_polar_phase's_r²SCAN+rVV10_polarisation_across_the_film_uC_per_cm2": 54.7, "its_PBEsol_optical_permittivity": 5.22}, "the_electrodes": {"crystal": "bcc W", "face": "W(110)", "r²SCAN+rVV10_bulk_a_b_c_A": [3.153, 3.153, 3.153], "principal_strains_to_fit_the_film_percent": [2.1, 0.3], "atomic_planes": 5, "atoms_in_its_first_plane": {"W": 11}}, "on_switching": {"about": "Each polarity has its own lowest interfaces, so these include any change in their bonding or registry, which a real electrode may not follow. The effective screening length is ε₀ times the barrier's change over the displacement field's, and is negative where that bonding outweighs the imperfect screening.", "the_bottom_electrode": {"electron_barrier_with_the_polarisation_pointing_away_less_towards_it_eV": {"r²SCAN+rVV10": -0.42, "PBEsol": -0.39, "LDA": -0.39, "RPBE": -0.41, "TASK": -0.45, "the_methods_agree_in_sign": "yes", "PBEsol_on_a_finer_k-mesh": -0.39}, "r²SCAN+rVV10_effective_screening_length_A": -0.03}, "the_top_electrode": {"electron_barrier_with_the_polarisation_pointing_away_less_towards_it_eV": {"r²SCAN+rVV10": -0.78, "PBEsol": -0.74, "LDA": -0.72, "RPBE": -0.75, "TASK": -0.83, "the_methods_agree_in_sign": "yes", "PBEsol_on_a_finer_k-mesh": -0.74}, "r²SCAN+rVV10_effective_screening_length_A": -0.056}, "built-in_voltage_as_the_top's_electron_barrier_less_the_bottom's_interpolated_to_no_displacement_field_V": {"r²SCAN+rVV10": -0.04, "PBEsol": -0.04, "LDA": -0.04, "RPBE": -0.04, "TASK": -0.03, "the_methods_agree_in_sign": "too close to tell"}, "mean_of_the_two_electron_barriers_upwards_less_downwards_eV": {"r²SCAN+rVV10": 0.18, "PBEsol": 0.17, "LDA": 0.16, "RPBE": 0.17, "TASK": 0.19, "the_methods_agree_in_sign": "yes"}, "energy_polarised_upwards_less_downwards_J_per_m2": {"r²SCAN+rVV10": -0.19, "PBEsol": -0.17, "LDA": -0.18, "RPBE": -0.06, "the_methods_agree_in_sign": "yes", "PBEsol_on_a_finer_k-mesh": -0.17}, "r²SCAN+rVV10_voltage_on_the_top_electrode_that_would_make_both_equally_stable_to_first_order_V": 0.15}, "what_the_change_does": {"about": "These are against the same capacitor with no change. The changed face was searched afresh, so they include any change in its reconstruction or registry, which can outweigh a small change's own effect. The F comes from F₂ at 0 K, with no zero-point energy or correction of the molecule's binding.", "without_the_change": "It stays polar, with 107% of the bulk's polarisation across its middle.", "polarised_upwards": {"outcome": "It stays polar, with 110% of the bulk's polarisation across its middle.", "shift_of_the_top's_electron_barrier_eV": {"the_methods_agree_in_sign": "yes"}, "energy_of_the_change_eV_for_each_atom_added": {"r²SCAN+rVV10": -4.39, "PBEsol": -3.88, "LDA": -4.28, "RPBE": -3.41, "the_methods_agree_in_sign": "yes", "PBEsol_on_a_finer_k-mesh": -3.9}}, "polarised_downwards": {"outcome": "It stays polar, with 110% of the bulk's polarisation across its middle.", "shift_of_the_top's_electron_barrier_eV": {"r²SCAN+rVV10": -0.16, "PBEsol": -0.16, "LDA": -0.16, "RPBE": -0.17, "TASK": -0.16, "the_methods_agree_in_sign": "yes"}, "energy_of_the_change_eV_for_each_atom_added": {"r²SCAN+rVV10": -4.08, "PBEsol": -3.6, "LDA": -3.97, "RPBE": -3.31, "the_methods_agree_in_sign": "yes", "PBEsol_on_a_finer_k-mesh": -3.62}}}, "polarised_upwards": {"outcome": "It stays polar, with 110% of the bulk's polarisation across its middle.", "between_the_outermost_cation_planes_A": 17.59, "barriers_at_the_bottom_and_top_eV": {"HSE06's edges on r²SCAN+rVV10's line-up": {"for_electrons": [2.04, 2.6], "for_holes": [3.76, 3.2]}, "r²SCAN+rVV10": {"for_electrons": [1.62, 2.17], "for_holes": [3.02, 2.46]}, "PBEsol": {"for_electrons": [1.35, 1.88], "for_holes": [2.72, 2.19]}, "LDA": {"for_electrons": [1.3, 1.81], "for_holes": [2.72, 2.21]}, "RPBE": {"for_electrons": [1.42, 1.95], "for_holes": [2.76, 2.23]}, "TASK": {"for_electrons": [1.95, 2.56], "for_holes": [3.42, 2.81]}, "PBEsol_on_a_finer_k-mesh": {"for_electrons": [1.37, 1.89], "for_holes": [2.7, 2.18]}}, "upward_field_in_the_film_MV_per_cm": {"r²SCAN+rVV10": 3.2, "PBEsol": 3.0, "LDA": 2.9, "RPBE": 3.0, "TASK": 3.5}, "r²SCAN+rVV10_in_the_middle": {"upward_polarisation_of_its_structure_at_no_field_uC_per_cm2": 60.1, "upward_displacement_field_uC_per_cm2": 61.5, "strain_across_the_film_percent": -0.4}, "r²SCAN+rVV10_cation_planes_from_the_bottom": {"height_A": [0.0, 2.5, 5.03, 7.55, 10.08, 12.59, 15.07, 17.59], "cations'_offset_above_their_layer's_anions_A": [null, 0.3, 0.31, 0.32, 0.32, 0.33, 0.33, null], "that_offset_in_the_bulk_A": [0.29, 0.29, 0.29, 0.29, 0.29, 0.29, 0.29, 0.29], "states_at_the_Fermi_level_per_eV_and_cation": [0.1, 0.0051, 0.00027, 2.1e-05, 3e-05, 0.00033, 0.0052, 0.13], "cations'_mean_Bader_charge_e": [2.45, 2.67, 2.67, 2.67, 2.67, 2.67, 2.67, 2.39]}, "r²SCAN+rVV10_interfaces": {"bottom": {"outermost_cations_to_the_electrode's_first_plane_A": 2.81, "that_plane's_buckling_A": 0.23, "outermost_non-metals'_heights_beyond_those_cations_A": {"O": [1.15, 1.22, 1.23, 1.39, 1.4, 1.49]}, "contacts_from_the_film_to_the_electrode": [{"pair": "O–W", "per_nm2": 18.9, "shortest_and_mean_A": [2.06, 2.17]}, {"pair": "Zr–W", "per_nm2": 13.9, "shortest_and_mean_A": [2.95, 3.42]}, {"pair": "Hf–W", "per_nm2": 15.1, "shortest_and_mean_A": [2.95, 3.52]}], "Bader_charge_of_the_electrode's_nearer_half_e_per_nm2": 3.31, "outermost_non-metals'_mean_Bader_charges_e": {"O": -1.25}, "search": "PET-MAD relaxed 192 structures, and DFT tried 4. In J/m² over the chosen one they had 0.00, 0.04, 0.20, 0.16 in r²SCAN+rVV10, roughly, and 0.00, 0.04, 0.13, 0.14 on PET-MAD."}, "top": {"outermost_cations_to_the_electrode's_first_plane_A": 2.72, "that_plane's_buckling_A": 0.29, "outermost_non-metals'_heights_beyond_those_cations_A": {"F": [-0.33, -0.32, 0.18], "O": [0.47, 0.47, 0.52, 1.24, 1.26, 1.46]}, "contacts_from_the_film_to_the_electrode": [{"pair": "O–W", "per_nm2": 13.9, "shortest_and_mean_A": [2.04, 2.18]}, {"pair": "Zr–W", "per_nm2": 13.9, "shortest_and_mean_A": [2.92, 3.31]}, {"pair": "Hf–W", "per_nm2": 13.9, "shortest_and_mean_A": [2.92, 3.44]}], "the_film_is_reconstructed_here": "Its atoms under the outermost cations lie up to 0.8 Å from the bulk's sites.", "Bader_charge_of_the_electrode's_nearer_half_e_per_nm2": 1.79, "outermost_non-metals'_mean_Bader_charges_e": {"F": -0.81, "O": -1.26}, "search": "PET-MAD relaxed 192 structures, and DFT tried 4. In J/m² over the chosen one they had 0.02, 0.00, 0.11, 0.06 in r²SCAN+rVV10, roughly, and -0.00, 0.00, 0.01, 0.02 on PET-MAD."}}, "r²SCAN+rVV10_structure": {"formula": "O96Hf24Zr24F3W55", "cell_A": [[5.245, 0.0, 0.0], [0.005, 15.105, 0.0], [1.059, -2.377, 31.898]], "only_these_atoms_are_printed": "those from 0.7 Å inside the outermost cations' planes to 3.7 Å outside", "atoms_x_y_z_A": "W 3.43 3.06 -2.92; W 0.66 4.57 -2.92; W 2.14 11.34 -2.91; W 3.90 0.50 -2.86; W 4.98 10.04 -2.85; W 0.99 1.77 -2.75; W 1.54 14.26 -2.75; W 2.49 8.51 -2.75; W 2.99 5.82 -2.74; W 0.05 7.13 -2.72; W 4.41 12.68 -2.70; O 1.38 9.98 -1.49; O 4.22 8.72 -1.40; O 3.36 14.20 -1.39; O 0.69 3.35 -1.23; O 3.29 4.23 -1.22; O 0.58 13.38 -1.15; Hf 5.04 4.91 -0.04; Zr 2.43 12.66 -0.04; Zr 2.41 2.61 -0.03; Hf 5.07 15.05 -0.01; Zr 2.53 7.54 0.03; Hf 5.10 10.02 0.09; O 0.75 6.61 0.60; O 3.38 10.99 0.65; O 3.38 0.93 0.67; F 2.19 6.68 17.26; F 4.54 5.74 17.26; Hf 0.27 7.58 17.37; Zr 2.75 9.96 17.48; Hf 0.28 12.61 17.54; Zr 2.65 0.02 17.61; Hf 0.03 2.65 17.70; F 4.89 10.59 17.76; Zr 2.71 4.66 17.82; O 1.90 1.90 18.06; O 2.20 11.81 18.06; O 4.48 0.83 18.11; O 1.46 8.76 18.83; O 0.98 14.11 18.85; O 4.22 7.67 19.05; W 1.75 2.23 20.15; W 4.49 0.84 20.15; W 2.63 11.75 20.17; W 4.08 3.57 20.30; W 3.06 9.10 20.31; W 1.18 4.94 20.32; W 0.21 10.55 20.35; W 5.02 13.10 20.38; W 0.64 7.60 20.39; W 2.21 14.56 20.44; W 3.54 6.23 20.44"}}, "polarised_downwards": {"outcome": "It stays polar, with 110% of the bulk's polarisation across its middle.", "between_the_outermost_cation_planes_A": 17.61, "barriers_at_the_bottom_and_top_eV": {"HSE06's edges on r²SCAN+rVV10's line-up": {"for_electrons": [2.45, 1.82], "for_holes": [3.32, 3.96]}, "r²SCAN+rVV10": {"for_electrons": [2.03, 1.4], "for_holes": [2.59, 3.22]}, "PBEsol": {"for_electrons": [1.75, 1.14], "for_holes": [2.3, 2.91]}, "LDA": {"for_electrons": [1.69, 1.09], "for_holes": [2.31, 2.91]}, "RPBE": {"for_electrons": [1.82, 1.2], "for_holes": [2.34, 2.96]}, "TASK": {"for_electrons": [2.4, 1.73], "for_holes": [2.95, 3.62]}, "PBEsol_on_a_finer_k-mesh": {"for_electrons": [1.76, 1.15], "for_holes": [2.29, 2.9]}}, "upward_field_in_the_film_MV_per_cm": {"r²SCAN+rVV10": -3.6, "PBEsol": -3.5, "LDA": -3.4, "RPBE": -3.5, "TASK": -3.8}, "r²SCAN+rVV10_in_the_middle": {"upward_polarisation_of_its_structure_at_no_field_uC_per_cm2": -60.3, "upward_displacement_field_uC_per_cm2": -61.9, "strain_across_the_film_percent": -0.3}, "r²SCAN+rVV10_cation_planes_from_the_bottom": {"height_A": [0.0, 2.49, 5.0, 7.52, 10.04, 12.56, 15.09, 17.61], "cations'_offset_above_their_layer's_anions_A": [null, -0.32, -0.32, -0.32, -0.32, -0.31, -0.3, null], "that_offset_in_the_bulk_A": [-0.29, -0.29, -0.29, -0.29, -0.29, -0.29, -0.29, -0.29], "states_at_the_Fermi_level_per_eV_and_cation": [0.21, 0.0079, 0.00057, 4.9e-05, 1.5e-05, 0.00018, 0.0026, 0.054], "cations'_mean_Bader_charge_e": [2.28, 2.66, 2.67, 2.67, 2.67, 2.67, 2.67, 2.58]}, "r²SCAN+rVV10_interfaces": {"bottom": {"outermost_cations_to_the_electrode's_first_plane_A": 2.54, "that_plane's_buckling_A": 0.34, "outermost_non-metals'_heights_beyond_those_cations_A": {"O": [0.29, 0.34, 0.42, 0.44, 0.5, 0.88]}, "contacts_from_the_film_to_the_electrode": [{"pair": "O–W", "per_nm2": 8.8, "shortest_and_mean_A": [2.02, 2.1]}, {"pair": "Zr–W", "per_nm2": 15.1, "shortest_and_mean_A": [2.81, 3.25]}, {"pair": "Hf–W", "per_nm2": 15.1, "shortest_and_mean_A": [2.84, 3.29]}], "Bader_charge_of_the_electrode's_nearer_half_e_per_nm2": -0.06, "outermost_non-metals'_mean_Bader_charges_e": {"O": -1.26}, "search": "PET-MAD relaxed 192 structures, and DFT tried 4. In J/m² over the chosen one they had 0.00, 0.08, 0.11, 0.12 in r²SCAN+rVV10, roughly, and 0.00, 0.07, 0.09, 0.11 on PET-MAD."}, "top": {"outermost_cations_to_the_electrode's_first_plane_A": 3.1, "that_plane's_buckling_A": 0.38, "outermost_non-metals'_heights_beyond_those_cations_A": {"F": [1.12, 1.15, 1.2], "O": [1.28, 1.34, 1.38, 1.61, 1.79, 1.8]}, "contacts_from_the_film_to_the_electrode": [{"pair": "O–W", "per_nm2": 17.7, "shortest_and_mean_A": [2.0, 2.16]}, {"pair": "F–W", "per_nm2": 3.8, "shortest_and_mean_A": [2.16, 2.21]}, {"pair": "Hf–W", "per_nm2": 11.4, "shortest_and_mean_A": [3.16, 3.61]}, {"pair": "Zr–W", "per_nm2": 11.4, "shortest_and_mean_A": [3.22, 3.57]}], "Bader_charge_of_the_electrode's_nearer_half_e_per_nm2": 5.12, "outermost_non-metals'_mean_Bader_charges_e": {"F": -0.79, "O": -1.23}, "search": "PET-MAD relaxed 192 structures, and DFT tried 4. In J/m² over the chosen one they had 0.00, 0.03, 0.06, 0.14 in r²SCAN+rVV10, roughly, and 0.00, 0.04, 0.07, 0.08 on PET-MAD."}}, "r²SCAN+rVV10_structure": {"formula": "O96Hf24Zr24F3W55", "cell_A": [[5.245, 0.0, 0.0], [0.005, 15.105, 0.0], [0.627, 1.176, 32.04]], "only_these_atoms_are_printed": "those from 0.7 Å inside the outermost cations' planes to 3.7 Å outside", "atoms_x_y_z_A": "W 4.96 6.95 -2.73; W 2.63 5.61 -2.72; W 1.56 11.09 -2.59; W 0.77 1.48 -2.58; W 3.68 0.11 -2.57; W 3.89 12.45 -2.56; W 1.15 13.81 -2.54; W 2.01 8.28 -2.45; W 4.49 9.73 -2.43; W 0.32 4.30 -2.41; W 3.09 2.81 -2.39; O 3.73 13.84 -0.88; O 1.09 13.94 -0.50; O 1.87 8.30 -0.44; O 4.46 9.43 -0.42; O 0.48 4.30 -0.34; O 3.10 3.04 -0.29; Zr 2.40 0.27 -0.08; Hf 5.11 12.47 0.00; Zr 2.53 10.18 0.00; Hf 5.05 2.42 0.01; Zr 2.46 4.97 0.02; Hf 5.20 7.60 0.04; O 1.82 4.15 16.99; O 4.48 8.45 17.05; Hf 0.21 0.08 17.48; Zr 2.73 2.43 17.57; Hf 0.11 5.14 17.58; Zr 2.81 12.51 17.61; Hf 0.26 10.06 17.70; Zr 2.66 7.48 17.70; F 4.78 11.70 18.73; F 4.18 1.21 18.76; F 3.59 5.83 18.81; O 1.54 1.33 18.89; O 0.97 6.57 18.95; O 2.12 11.02 18.99; O 0.46 14.17 19.21; O 0.15 4.02 19.39; O 2.98 13.63 19.41; W 2.72 9.47 20.53; W 0.43 8.16 20.53; W 1.70 15.08 20.59; W 1.43 2.66 20.59; W 3.73 3.90 20.72; W 5.05 10.80 20.74; W 3.32 6.85 20.78; W 0.90 5.40 20.78; W 4.58 13.63 20.79; W 2.30 12.21 20.80; W 4.15 1.31 20.91"}}, "run_times": ["r²SCAN+rVV10 relaxation of the film's bulk crystal in VASP (12 atoms): 974 s on 32 vCPUs (AMD EPYC).", "r²SCAN+rVV10, PBEsol, LDA, RPBE, TASK band edges of the film's bulk crystal in VASP (12 atoms): 110 s on 32 vCPUs (AMD EPYC).", "HSE06 band edges of the film's bulk crystal in VASP (12 atoms): 2,856 s on 32 vCPUs (AMD EPYC).", "r²SCAN+rVV10 Berry phases and PBEsol optical permittivity of the film's bulk crystal in VASP (12 atoms): 1,084 s on 32 vCPUs (AMD EPYC).", "r²SCAN+rVV10 relaxation of an electrode's bulk crystal in VASP (2 atoms): 181 s on 16 vCPUs (AMD EPYC).", "r²SCAN+rVV10 relaxation and single points of a molecule in VASP (2 atoms): 257 s on 16 vCPUs (AMD EPYC).", "search for an interface's structure with the learned potential PET-MAD, 4 runs (127 to 130 atoms): 578 to 1,016 s each on 32 vCPUs (AMD EPYC, Intel Xeon).", "first relaxation of a capacitor with the learned potential PET-MAD, 18 runs (163 to 202 atoms): 20 to 67 s each on 8 vCPUs (AMD EPYC, Intel Xeon).", "r²SCAN+rVV10 relaxation of a capacitor in VASP, with steps from PET-MAD, 19 runs (163 to 202 atoms): 1,349 to 6,362 s each on 32 vCPUs (AMD EPYC, Intel Xeon).", "r²SCAN+rVV10 single point of a capacitor in VASP, with Bader charges by critic2, 3 runs (199 to 202 atoms): 1,811 to 2,313 s each on 32 vCPUs (AMD EPYC, Intel Xeon).", "PBEsol, LDA, RPBE single points of a capacitor in VASP, 3 runs (199 to 202 atoms): 1,493 to 1,954 s each on 32 vCPUs (AMD EPYC, Intel Xeon).", "PBEsol single point of a capacitor in VASP, 3 runs (199 to 202 atoms): 1,892 to 2,415 s each on 32 vCPUs (AMD EPYC).", "r²SCAN+rVV10 single point of a capacitor with spin in VASP, 3 runs (199 to 202 atoms): 2,469 to 4,498 s each on 32 vCPUs (AMD EPYC, Intel Xeon).", "TASK single point of a capacitor in VASP, 3 runs (199 to 202 atoms): 1,954 to 3,096 s each on 32 vCPUs (AMD EPYC, Intel Xeon).", "r²SCAN+rVV10 band edges and Berry phase of a crystal that repeats the film's middle in VASP, 3 runs (12 atoms): 81 to 339 s each on 32 vCPUs (AMD EPYC).", "tighter r²SCAN+rVV10 single point of a capacitor with spin in VASP (199 atoms): 4,264 s on 32 vCPUs (AMD EPYC)."]}